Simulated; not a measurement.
{"material": "amorphous SiO₂/largely crystalline HfO₂ with an oxide layer of 75% Sm and 25% Al", "family": "dipole layers between amorphous silica and largely crystalline hafnia", "design": {"dopant": "Sm", "codopant": "Al", "share": 25}, "added_cations_1e14_per_cm2": {"Al": 1.81, "Sm": 5.44}, "method": "Learned potentials made this structure. NEP89 quenched the two films, and PET-MAD relaxed them, and then, with every mass set to 25 u, melted the middle of the stack at 5000 K, held it at 3200 K for 4.5 ps, cooled it to 1400 K in 9 ps and then to 100 K, and relaxed it. r²SCAN in our DFT code at 500 eV (PAW, Γ point, dipole correction) then relaxed it for up to 12 steps, towards 0.12 eV/Å. Atoms tagged 0 stayed where the potentials put them, and those tagged 2 moved as one body. The undoped stacks' and crystalline oxides' values were calculated beforehand in our DFT code, with the same PAW files. A threshold shift is the vacuum step of a blank, which is the same stack with a layer of HfO₂, less this stack's. The learned potential is poor for open 4f shells, so it melted Y in place of Sm, and only the DFT relaxation tells the two apart. There Sm is trivalent, with its 4f electrons held in the core, so their levels are left out of the gap.", "check_against_measurements": "This method missed its check: for six elements, differences between mean shifts were 0.32 V off, where 0.25 was allowed and predicting no change gives 0.44. That supports a large change's direction, and not its size. The other quantities are unchecked. Measured with Al alone, in other stacks: +40 mV for each 10¹⁴/cm² (Suarez-Segovia et al., IEEE Electron Device Letters), and +0.12 V for 0.56 nm of its oxide (Zheng et al., IEEE Transactions on Electron Devices, 2022). No measured shift was compared for Sm.", "limits": "There is no silicon channel, gate metal or fixed charge, and the layer was put at the interface by hand. The potentials have no explicit long-range electrostatics. PET-MAD's energies favour large dipoles more than r²SCAN's do, so it probably exaggerates differences between layers. The slab's free faces can set its gap. The melt's height is fixed by an assumed volume for each oxide, which the added thickness mostly repeats.", "note": "This is one small glass. Its step scatters from glass to glass by 0.6 to 1.2 V, depending on the layer, so only the mean of many is a prediction. A state's shares are as our DFT code divides it among the atoms, and another division would give other shares.", "caution": "Some of these results are doubtful; see the notes after them.", "zero_of_the_shifts": "The blank only adds HfO₂ to HfO₂, which should shift nothing, yet its vacuum step lies 0.26 ± 0.05 V from that of the stack with no layer, for an unknown cause. So the zero of these shifts is unsure by about that much, and those from the blank were mostly more negative than the measured ones.", "threshold_shift_of_all_cells_V": {"mean": -0.41, "standard_error": 0.08, "cells": 128, "mean_from_the_stack_with_no_layer": -0.145}, "r2SCAN": {"vacuum_step_hafnia_less_silica_eV": -0.911, "slab_gap_eV": 4.136, "highest_filled_state_shares": {"O": 0.95, "Si": 0.03, "Hf": 0.01, "Sm": 0.01, "Al": 0.0}, "lowest_empty_state_shares": {"O": 0.41, "Si": 0.0, "Hf": 0.59, "Sm": 0.0, "Al": 0.0}, "threshold_shift_V": -0.911, "largest_force_left_eV_per_angstrom": 0.499, "dopants": {"Al": {"effective_coordination_number": 3.75, "oxygen_bond_angstrom": 1.753, "share_of_its_oxygens_on_Si": 0.5, "share_of_its_oxygens_on_Hf": 0.5}, "Sm": {"effective_coordination_number": 5.71, "oxygen_bond_angstrom": 2.356, "share_of_its_oxygens_on_Si": 0.52, "share_of_its_oxygens_on_Hf": 0.43}}, "Si_O_Si_bridges": 42, "oxygens_on_one_Si": 12, "O_O_bonds": 0}, "structure_from_the_learned_potentials": {"cell_angstrom": [10.5, 10.5, 29.0], "elements": "O O Si O O O O O O Si Si Si Si O O Si O Si O O O Si Si O O Si O O Si O O O O Si O Si Si O O Si O O O O O O O O Si O O O Si O O O O Si Si Si Si O Si Si O O O O O Si O O Hf O O Hf O Hf Hf O O O Hf Hf O O Hf O Hf O Hf O O O Hf O Hf O O O O O Hf O O O O O O O O O O O O O O O O Hf O O Hf Hf O O O Hf O O Hf Hf O O O Hf O O Hf Hf O Hf Hf Hf Sm O Sm Sm O Sm O O Sm O O O Sm O O O Al Al O O", "tags": "11001001010010001110111011101010100111100110100101100101011000010011101021212121212121112222221211111221222211121111211111121122221122221221212211111111111111111111", "positions_angstrom": [[0.205, 2.078, 10.448], [4.363, 8.952, 9.742], [0.344, 5.976, 6.136], [9.718, 9.804, 5.324], [4.062, 6.78, 10.744], [4.152, 6.838, 7.822], [7.251, 0.693, 5.208], [9.608, 4.324, 10.84], [0.529, 8.757, 7.443], [7.146, 9.693, 11.212], [0.458, 9.596, 8.815], [3.5, 6.407, 6.395], [7.123, 5.844, 12.79], [6.832, 5.11, 6.686], [0.654, 3.058, 7.867], [5.507, 4.121, 6.554], [7.168, 10.26, 9.669], [0.266, 8.188, 10.687], [8.078, 5.627, 9.124], [6.113, 8.684, 7.828], [2.767, 2.286, 9.158], [4.283, 3.03, 9.33], [9.051, 5.77, 10.426], [4.323, 5.068, 5.939], [0.334, 8.437, 12.268], [2.654, 1.752, 14.813], [5.82, 5.394, 11.953], [5.189, 3.599, 8.062], [1.135, 2.061, 9.032], [5.562, 2.706, 5.682], [8.324, 6.391, 11.74], [8.28, 10.356, 7.412], [7.837, 2.367, 10.958], [6.818, 10.139, 8.095], [4.544, 0.043, 5.292], [4.288, 5.352, 11.406], [5.615, 2.527, 14.321], [6.32, 8.303, 11.213], [9.733, 9.221, 9.844], [5.759, 1.071, 5.845], [3.595, 9.379, 7.443], [6.992, 7.18, 13.709], [5.284, 2.071, 10.168], [9.48, 6.137, 7.065], [9.691, 2.352, 12.787], [8.721, 3.647, 7.416], [3.735, 7.748, 5.433], [1.536, 8.868, 9.869], [0.486, 8.895, 5.809], [3.273, 5.084, 12.595], [10.374, 6.688, 10.229], [1.92, 6.02, 6.613], [4.563, 8.34, 8.247], [5.712, 2.699, 12.715], [1.916, 9.595, 5.364], [3.977, 4.299, 10.242], [0.292, 7.362, 5.239], [4.671, 8.219, 11.168], [6.307, 1.908, 11.412], [8.717, 0.44, 5.94], [3.476, 9.358, 5.814], [0.119, 4.393, 5.657], [10.071, 3.192, 6.651], [9.392, 2.802, 11.252], [9.642, 1.796, 5.939], [0.574, 0.648, 8.439], [4.17, 8.591, 12.637], [4.358, 1.398, 14.659], [6.291, 0.387, 11.939], [8.234, 5.179, 7.553], [8.473, 9.581, 12.13], [5.866, 0.78, 7.442], [6.573, 5.905, 22.265], [4.941, 1.047, 17.526], [4.824, 7.018, 21.974], [6.967, 7.267, 17.566], [6.571, 4.532, 23.737], [4.954, 4.443, 19.632], [1.325, 3.241, 23.365], [4.859, 6.505, 18.293], [3.075, 4.532, 23.736], [6.747, 0.576, 20.173], [8.324, 8.491, 23.361], [3.064, 1.899, 18.389], [1.326, 9.746, 21.778], [9.658, 1.758, 16.203], [8.211, 4.641, 19.65], [8.564, 2.958, 18.602], [3.072, 5.905, 22.262], [3.073, 9.782, 23.737], [10.074, 0.658, 22.261], [10.074, 4.534, 23.738], [3.074, 2.091, 23.792], [6.574, 7.341, 23.79], [1.196, 9.566, 19.622], [1.325, 4.496, 21.781], [10.027, 6.635, 16.81], [10.105, 5.27, 20.126], [9.916, 8.52, 19.434], [3.316, 4.161, 18.113], [5.973, 3.991, 17.804], [8.322, 4.496, 21.782], [8.324, 3.241, 23.364], [5.978, 6.511, 16.051], [10.074, 2.093, 23.789], [3.073, 7.341, 23.787], [4.824, 1.77, 21.974], [10.074, 7.344, 23.789], [0.353, 7.795, 15.434], [2.934, 8.49, 19.492], [9.672, 9.97, 14.476], [8.322, 9.746, 21.777], [8.396, 8.198, 16.556], [9.984, 0.546, 20.068], [3.449, 9.318, 15.776], [2.575, 0.659, 19.862], [8.323, 7.02, 21.973], [3.245, 5.771, 20.19], [6.477, 5.894, 20.169], [6.503, 1.952, 18.758], [6.506, 8.516, 19.153], [4.55, 2.468, 19.549], [10.04, 1.643, 18.145], [6.573, 0.655, 22.264], [1.05, 6.057, 17.93], [1.112, 2.892, 18.703], [10.073, 9.784, 23.73], [1.325, 8.491, 23.361], [4.823, 9.743, 21.78], [1.325, 1.773, 21.974], [8.3, 9.688, 19.668], [1.483, 4.849, 19.343], [4.825, 4.494, 21.779], [6.574, 2.091, 23.79], [6.574, 9.782, 23.736], [4.824, 8.489, 23.363], [9.682, 5.235, 15.572], [8.323, 1.772, 21.973], [3.073, 0.655, 22.265], [4.662, 5.134, 16.695], [1.323, 7.021, 21.972], [4.638, 7.708, 19.85], [10.073, 5.906, 22.265], [4.825, 3.24, 23.363], [4.841, 7.937, 14.582], [8.347, 5.974, 18.066], [8.983, 3.391, 14.755], [9.161, 7.928, 13.742], [7.718, 4.574, 13.542], [1.299, 9.724, 15.76], [4.898, 3.887, 14.92], [6.678, 3.369, 20.19], [8.027, 0.056, 15.83], [2.286, 3.259, 14.477], [0.78, 10.405, 17.818], [2.535, 1.387, 16.396], [10.445, 0.232, 12.645], [1.738, 0.677, 14.014], [8.134, 0.418, 18.017], [6.045, 9.657, 15.589], [3.313, 4.627, 14.209], [4.627, 0.093, 16.068], [3.46, 5.991, 15.285], [6.987, 2.052, 15.031]]}, "structure_after_r2SCAN": {"cell_angstrom": [10.5, 10.5, 29.0], "elements": "O O Si O O O O O O Si Si Si Si O O Si O Si O O O Si Si O O Si O O Si O O O O Si O Si Si O O Si O O O O O O O O Si O O O Si O O O O Si Si Si Si O Si Si O O O O O Si O O Hf O O Hf O Hf Hf O O O Hf Hf O O Hf O Hf O Hf O O O Hf O Hf O O O O O Hf O O O O O O O O O O O O O O O O Hf O O Hf Hf O O O Hf O O Hf Hf O O O Hf O O Hf Hf O Hf Hf Hf Sm O Sm Sm O Sm O O Sm O O O Sm O O O Al Al O O", "tags": "11001001010010001110111011101010100111100110100101100101011000010011101021212121212121112222221211111221222211121111211111121122221122221221212211111111111111111111", "positions_angstrom": [[0.187, 2.048, 10.438], [4.325, 9.035, 9.694], [0.344, 5.976, 6.136], [9.718, 9.804, 5.324], [4.194, 6.77, 10.556], [4.152, 6.838, 7.822], [7.251, 0.693, 5.208], [9.632, 4.292, 10.767], [0.529, 8.757, 7.443], [7.12, 9.668, 11.192], [0.458, 9.596, 8.815], [3.5, 6.407, 6.395], [7.119, 5.745, 12.593], [6.832, 5.11, 6.686], [0.654, 3.058, 7.867], [5.507, 4.121, 6.554], [7.172, 10.267, 9.661], [0.311, 8.092, 10.628], [8.057, 5.623, 9.111], [6.113, 8.684, 7.828], [2.76, 2.255, 9.132], [4.258, 3.01, 9.311], [9.086, 5.745, 10.366], [4.323, 5.068, 5.939], [0.362, 8.241, 12.21], [2.665, 1.614, 14.499], [6.08, 5.208, 11.45], [5.189, 3.599, 8.062], [1.125, 2.06, 9.034], [5.562, 2.706, 5.682], [8.415, 6.363, 11.703], [8.28, 10.356, 7.412], [7.831, 2.34, 10.928], [6.818, 10.139, 8.095], [4.544, 0.043, 5.292], [4.483, 5.365, 11.234], [5.537, 2.386, 14.23], [6.273, 8.299, 11.148], [9.766, 9.219, 9.885], [5.759, 1.071, 5.845], [3.595, 9.379, 7.443], [6.788, 7.005, 13.524], [5.28, 2.055, 10.118], [9.48, 6.137, 7.065], [9.674, 2.35, 12.777], [8.721, 3.647, 7.416], [3.735, 7.748, 5.433], [1.557, 8.831, 9.824], [0.486, 8.895, 5.809], [3.781, 5.422, 12.678], [10.405, 6.636, 10.066], [1.92, 6.02, 6.613], [4.563, 8.34, 8.247], [5.642, 2.671, 12.643], [1.916, 9.595, 5.364], [3.866, 4.237, 10.274], [0.292, 7.362, 5.239], [4.639, 8.244, 11.063], [6.298, 1.89, 11.361], [8.717, 0.44, 5.94], [3.476, 9.358, 5.814], [0.119, 4.393, 5.657], [10.071, 3.192, 6.651], [9.377, 2.794, 11.248], [9.642, 1.796, 5.939], [0.574, 0.648, 8.439], [4.003, 8.612, 12.46], [4.363, 1.173, 14.506], [6.274, 0.376, 11.918], [8.234, 5.179, 7.553], [8.416, 9.506, 12.108], [5.866, 0.78, 7.442], [6.321, 5.734, 22.087], [4.716, 0.856, 17.358], [4.572, 6.847, 21.796], [6.663, 7.388, 17.107], [6.32, 4.361, 23.559], [4.679, 4.202, 19.512], [1.073, 3.07, 23.187], [4.617, 6.456, 18.03], [2.823, 4.361, 23.558], [6.564, 0.411, 19.981], [8.072, 8.32, 23.183], [2.767, 1.704, 18.214], [1.074, 9.576, 21.601], [9.654, 1.515, 16.115], [7.916, 4.602, 19.399], [8.402, 2.952, 18.34], [2.821, 5.734, 22.085], [2.821, 9.611, 23.559], [9.822, 0.487, 22.083], [9.822, 4.364, 23.56], [2.822, 1.92, 23.614], [6.322, 7.17, 23.612], [1.126, 9.449, 19.477], [1.073, 4.325, 21.604], [9.848, 6.718, 16.902], [9.812, 5.192, 19.943], [9.784, 8.461, 18.865], [3.082, 3.948, 18.021], [5.745, 3.808, 17.671], [8.07, 4.325, 21.604], [8.072, 3.07, 23.187], [5.769, 6.245, 15.819], [9.822, 1.922, 23.611], [2.821, 7.17, 23.61], [4.572, 1.599, 21.797], [9.822, 7.173, 23.611], [0.353, 7.78, 15.613], [2.766, 8.332, 19.328], [9.688, 9.825, 14.34], [8.07, 9.575, 21.599], [8.278, 8.127, 16.203], [9.75, 0.355, 19.908], [3.285, 9.207, 15.58], [2.452, 0.508, 19.87], [8.071, 6.85, 21.796], [3.016, 5.595, 20.02], [6.138, 5.75, 20.009], [6.249, 1.786, 18.57], [6.336, 8.371, 18.946], [4.327, 2.232, 19.362], [9.826, 1.539, 18.094], [6.321, 0.484, 22.087], [0.844, 5.832, 17.813], [0.894, 2.75, 18.666], [9.821, 9.613, 23.553], [1.073, 8.32, 23.183], [4.571, 9.572, 21.602], [1.073, 1.602, 21.796], [8.088, 9.53, 19.464], [1.248, 4.682, 19.258], [4.573, 4.323, 21.602], [6.323, 1.92, 23.613], [6.322, 9.611, 23.558], [4.572, 8.318, 23.186], [9.492, 5.484, 15.404], [8.072, 1.601, 21.796], [2.821, 0.484, 22.088], [4.432, 4.97, 16.622], [1.071, 6.85, 21.795], [4.506, 7.525, 19.658], [9.821, 5.736, 22.088], [4.573, 3.069, 23.185], [4.444, 7.578, 14.353], [7.977, 6.038, 17.879], [8.929, 3.427, 14.774], [9.195, 7.61, 13.835], [7.7, 4.481, 13.374], [1.118, 9.831, 15.699], [4.799, 3.695, 14.873], [6.473, 3.213, 19.99], [7.949, -0.087, 15.594], [2.402, 3.037, 13.814], [1.001, 10.62, 17.84], [2.391, 1.546, 16.101], [10.418, 0.1, 12.413], [1.762, 0.494, 13.771], [7.958, 0.31, 17.856], [5.89, 9.237, 15.755], [3.354, 4.454, 14.016], [4.533, -0.166, 15.954], [3.151, 5.678, 15.223], [6.909, 1.946, 14.944]]}, "notes_on_the_results": {"known_limit": "Where our DFT code holds a lanthanide's 4f shell in the core, it uses pslibrary's PAW files with an added f projector. That projector was set by agreement with VASP, so a repeat in VASP isn't wholly independent. "}, "run_times": ["melt and quench of 2 cells with the learned potential PET-MAD, 64 runs (164 atoms): 2,030 to 4,439 s each on 4 vCPUs (AMD EPYC, Intel Xeon).", "r²SCAN relaxation in our DFT code, 128 runs (164 atoms): 111 to 1,265 s each on 16 vCPUs (AMD EPYC, Intel Xeon).", "HSE06 single point in our DFT code, 4 runs (164 atoms): 467 to 897 s each on 16 vCPUs (AMD EPYC, Intel Xeon)."]}